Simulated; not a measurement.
{"series": "Substitutional Pd at the 90° Shockley partial (single period) in diamond-cubic elements", "what_changes": "the host", "about": "These values are gathered from the members' own records, and the series may have further members that aren't given here. A pair of members is compared in the methods that have both. The methods disagree on it if two put it in opposite orders, each by more than any stated margin, and it's otherwise too close to tell if one is within that margin. Signs are counted likewise. A percentage is null where the mean size is within the margin. Agreement between methods doesn't show that they're right.", "quantities": [{"quantity": "the binding energy at the best place found, with the Fermi level at mid-gap unless a note says otherwise, in eV (positive for attraction)", "methods_and_checks": ["Plane-wave PAW DFT, on periodic arrays of dislocations 1 to 4 nm apart. r²SCAN relaxed the structures, and the other methods are single points. This kind of calculation missed its small check against measurements. In Si, r²SCAN binds neutral O 44% and neutral B 90% more strongly than measured, and neutral Au 53% more weakly, though measurements average over sites. A weaker check of sites, mostly against images of nitride alloys, passed with 9 of 10: in eight cases in GaN, AlN and diamond (four from one experiment) r²SCAN puts the solute on the observed side of the core, as its size alone would, and in GaN it picks the dislocation that gathers more Al, but not the one that gathers more Mg. Binding energies in other hosts, and the charge levels, are unchecked."], "members": [{"member": "Si", "r²SCAN": 1.74, "HSE06": 1.88, "dielectric-dependent r²SCAN hybrid": 1.82}, {"member": "Ge", "note": "Its record lists doubts.", "r²SCAN": 1.39, "HSE06": 1.58, "dielectric-dependent r²SCAN hybrid": 1.46}], "agreement": {"margin": 0.03, "all methods": {"on_each_member's_sign": {"agree": 2, "disagree": 0}, "on_each_pair's_order": {"agree": 1, "disagree": 0}}, "HSE06 against r²SCAN": {"on_each_member's_sign": {"agree": 2, "disagree": 0}, "on_each_pair's_order": {"agree": 1, "disagree": 0}, "mean_difference": 0.165, "mean_absolute_difference_as_percent_of_the_mean_size": 10.5, "mean_absolute_difference_in_changes_between_members_as_percent_of_their_mean_size": 14.3}, "dielectric-dependent r²SCAN hybrid against r²SCAN": {"on_each_member's_sign": {"agree": 2, "disagree": 0}, "on_each_pair's_order": {"agree": 1, "disagree": 0}, "mean_difference": 0.075, "mean_absolute_difference_as_percent_of_the_mean_size": 4.8, "mean_absolute_difference_in_changes_between_members_as_percent_of_their_mean_size": 2.9}}}]}